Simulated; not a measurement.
{"formula": "BiCdInCl6", "space_group": "P-31c", "property": "spin–orbit splittings at the band edges", "method": {"name": "r²SCAN with spin–orbit coupling", "program": "dft", "known_error": "In our tests on 11 semiconductors with no atom heavier than tellurium, r²SCAN's split-off energies were typically 5% under the measured ones (in Carrier and Wei, arXiv:cond-mat/0403409), while its gaps are usually too narrow, and its spin splittings have had only one test against measurement (Sakano et al., arXiv:1205.3005)."}, "notes": ["The bands, and so the gap, were made self-consistent with spin–orbit coupling, with no atom moved.", "The crystal has an inversion, which with time reversal keeps every level twofold, so no band's spins are split.", "Coordinates of k are in the reciprocal axes of the conventional cell.", "The remaining notes are on the crystal's structure and ground state.", "Without spin–orbit coupling, the gap in r²SCAN+rVV10 of a compound of Pb, Bi or Po can be far wider than the real one, as it is in PbTe and Bi₂Te₃.", "With spin–orbit coupling a gap in r²SCAN+rVV10 is usually too narrow, so it needn't be nearer the real one than the gap without."], "structure": {"cell": {"a": 6.943, "c": 13.209}, "sites": [["Bi", "2c", "1/3", "2/3", 0.25], ["Cd", "2d", "2/3", "1/3", 0.25], ["In", "2b", 0, 0, 0], ["Cl", "12i", 0.0096, 0.3757, 0.6337]], "relaxed_in": "r²SCAN+rVV10", "starting_structure": "a calculated one from the Alexandria database"}, "values": {"r²SCAN_gap_without_the_coupling_eV": 3.07, "r²SCAN_gap_with_the_coupling_eV": 2.03, "valence_top_at": "near k = (0.33, 0.33, 0.33)", "conduction_bottom_at": "Γ", "valence_spin_splitting_meV": 0, "valence_spin_splitting_coefficient_α_eV_Å": 0, "conduction_spin_splitting_meV": 0, "conduction_spin_splitting_coefficient_α_eV_Å": 0}, "ground_state": {"method": "r²SCAN+rVV10", "program": "dft", "energy_above_hull_meV_per_atom": 82, "magnetic_order": "none"}, "notes_on_the_results": {"notes": ["Without the coupling, neither edge is a threefold level that lies clear of the other bands, so no split-off energy is given."]}, "run_times": {"this_property": ["r²SCAN single point, 2 runs (18 atoms): 16 s (75 k-points) and 18 s (32 k-points) on 4 vCPUs (Intel Xeon).", "r²SCAN single point with band energies, 3 runs (18 atoms, 32 k-points): from 12 s (bands at 25 k-points) to 17 s (bands at 31 k-points) on 16 vCPUs (Intel Xeon), summing to 42 s.", "r²SCAN+SOC single point with band energies (18 atoms, 32 k-points, with a search for the band edges over many further k-points): 24 s on 16 vCPUs (Intel Xeon).", "Together these used 20 vCPU-minutes."]}}